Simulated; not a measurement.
{"fragment": "Si3H8", "formula": "Si3H8", "covered_by": "Si*, 16 in the cell, or 13.7 a nm²", "face": "CoSi(100)", "about": "Part of a network of reactions for the thermal atomic layer deposition of CoSi on itself. The slab was cut from the crystal at rev-vdW-DF2's lattice (a = 4.419 Å), and is 7.5 Å thick, with its lowest 50% of atoms held and Co and Si outermost. In rev-vdW-DF2 it had the lowest surface energy, by only 1 to 3%, of 29 endings of 6 low-index faces that aren't polar, each in its smallest cell, at chemical potentials midway between those of the film's equilibria with its two neighbouring solids. In rev-vdW-DF2's tests of this slab with Cl, CO and an adatom, a finer k-mesh than the energies' moved an energy of adsorption by up to 0.008 eV (0.5%), a wider cell (where the site was the same) by 0.005 eV (0.3%), and more held layers by 0.01 eV (0.7%), where the percentages are of those energies' mean size. The clean slab has no moment in rev-vdW-DF2, but r²SCAN+rVV10 has a magnetic state that is 20 meV an atom lower, which isn't used.", "method": "Plane-wave PAW DFT in our DFT code. rev-vdW-DF2 made the structures and vibrations, from starts that learned potentials proposed, and r²SCAN+rVV10, optB88-vdW and RPBE are single points on those structures. optB88-vdW is close kin to rev-vdW-DF2, so their agreement shows little. RPBE has no dispersion, so it binds large fragments too weakly, to the slab and to each other. A star marks what is adsorbed. Energies are electronic, with no zero-point energy unless they say so. PET-MAD ran with D3 dispersion. The slab is Co48Si48, with its lowest 48 atoms held, in a cell of 1.17 nm² by 27.5 Å, with a dipole correction. Its k-mesh is 2×2 shifted for structures and 3×3 for energies, which are extrapolated from a Gaussian smearing of 0.2 eV. Each energy had a search for lower electronic states. rev-vdW-DF2's also tested for a magnet, and the other methods have spin only where it found one. In a bond or a structure the slab's atoms are marked (s) and the layer's (l), and z is from the slab's highest atom under the layer alone. Atoms count as bonded within 1.22 times the sum of their covalent radii plus 0.1 Å, and hollows of different stacking aren't told apart. Wavenumbers are with the slab held still, so by the reduced mass the stretch of a bond to one of its atoms is too low, by up to about half where that atom is much the lighter. The layer is held still too, so the stretch of a heavy atom's bond to one of its light atoms can be several times too low. The layer serves as the surface. Its atoms stay near their places in the lowest arrangement found in which all touch the slab, and none of the slab's moves by over about 1.8 Å. Each energy is taken against that layer alone. Whatever the equation names is added to the whole layer. Whether such a layer would form, or last at a process's temperature, isn't tested here.", "the_layer_alone_in_rev-vdW-DF2": {"copies_by_their_bonds": {"Si to 1 Co and 1 Si": 6, "Si to 2 Co and 1 Si": 3, "Si to 1 Co": 2, "Si to 2 Co and 2 Si": 2, "Si to 1 Si": 2, "Si to 2 Co and 3 Si": 1}, "contacts_of_bonding_length_between_copies": {"Si–Si": 22}}, "known_errors": ["Against 9 binding energies of H, O and small molecules on Ru, Rh and Ir, derived from measurements, the mean absolute error was 0.33 eV (29% of the mean size) in rev-vdW-DF2, 0.49 (43%) in r²SCAN+rVV10, 0.33 (29%) in optB88-vdW and 0.29 (25%) in RPBE. In rev-vdW-DF2, all of them were too strong. RPBE's error is mostly that of NH₃ and two alkanes, which it binds too weakly or not at all. In rev-vdW-DF2, 7 differences between them of over 0.2 eV (0.61 on average) were 25% off, and 100% had the right sign. So rev-vdW-DF2 missed our pass mark (0.2 eV and 25%, with differences under 50% off and 85% right in sign). Trends between faces are barely tested. No measured case had a halogen, a precursor or a large ligand, or was on Mo or a compound.", "That check is of clean faces. Among spectators only two values were checked, water's binding among O on Ru and CO's barrier to burning among O on Rh (with 0.44 of a layer, against the measured 0.5), and the mean absolute error was 0.18 eV (20% of the mean size) in rev-vdW-DF2, 0.33 (37%) in r²SCAN+rVV10, 0.18 (21%) in optB88-vdW and 0.27 (30%) in RPBE. These are too few for a pass.", "A lower arrangement may exist. A fragment that is no step's reactant has seldom had such a start.", "Of 161 random states and tops on covered faces, a search twice as long from another seed found one lower by over 0.1 eV for 29 (18%), by 1.12 eV at most, and only a higher one for 25. It found one for 1 of the 2 that had none.", "In 14 random cases with no spin in the narrower cells, VASP's r²SCAN+rVV10 gave the saddles' heights over their two ends within 0.008 eV of this program's on average (1.0% of their mean size), and 0.04 eV at worst."], "search": "The learned potential PET-MAD relaxed 112 starts, and then 64 changes to the lowest. The starts brought the free molecule down onto the layer, so a lower form may lie behind a barrier. Another learned potential relaxed the lowest again, with more starts. DFT relaxed 5 of the proposed structures.", "reaction": "Si3H8(g) → Si3H8*", "its_energy_eV": {"covered": {"rev-vdW-DF2": -0.58, "r²SCAN+rVV10": -0.56, "optB88-vdW": -0.68, "RPBE": 0.29, "range": "0.97 eV, 184% of their mean size (0.12 eV without RPBE)", "signs": "differ, but only by RPBE's"}, "clean": {"rev-vdW-DF2": -3.47, "r²SCAN+rVV10": -4.01, "optB88-vdW": -3.15, "RPBE": -2.1}}, "rise_from_the_clean_face_eV": {"rev-vdW-DF2": 2.89, "r²SCAN+rVV10": 3.45, "optB88-vdW": 2.47, "RPBE": 2.4, "range": "1.05 eV, 37% of their mean size (0.98 eV without RPBE)", "signs": "agree"}, "in_rev-vdW-DF2": {"bonded": "no bond to the slab", "bonded_on_the_clean_face": "Si to 1 Co; H to 1 Co (×3); Si to 1 Co and 1 Si (×2)", "bonds_to_the_slab_Å": "none, and the nearest contact is 3.11 Å", "own_bonds_Å": {"Si1–H2": 1.49, "Si1–H3": 1.5, "Si1–H4": 1.5, "Si1–Si5": 2.35, "Si5–H6": 1.5, "Si5–H7": 1.5, "Si5–Si8": 2.35, "Si8–H9": 1.5, "Si8–H10": 1.5, "Si8–H11": 1.5}, "bader_charge_e": -0.06, "bader_charges_e": {"Si1": 1.94, "Si5": 1.26, "Si8": 1.92}, "work_function_eV": {"the_layer_alone": 4.54, "with_it": 4.54}, "wavenumbers_cm-1": "31 37 41 57 73 93 104 130 157 322 374 407 428 446 542 554 654 673 834 846 887 901 908 911 915 2106 2113 2123 2129 2133 2140 2146 2150", "structure_Å": "Si1 0.00 0.00 5.40; H2 -0.90 -1.19 5.34; H3 -0.45 1.00 4.38; H4 -0.14 0.63 6.75; Si5 2.25 -0.58 5.08; H6 2.64 -1.58 6.13; H7 2.46 -1.25 3.75; Si8 3.64 1.30 5.29; H9 3.01 2.51 4.68; H10 3.88 1.58 6.73; H11 4.96 1.08 4.62"}, "notes": ["Si3H8* is bound differently on the clean face (Si to 1 Co; H to 1 Co (×3); Si to 1 Co and 1 Si (×2)), so the two faces' values are of unlike states."], "doubts": ["Some of these results are doubtful; see the notes after them."], "notes_on_the_results": {"doubts": ["In rev-vdW-DF2 2 of 4 starts of Si3H8* on the clean face didn't stay as they were. The lowest of those became SiH3SiH2SiH2* + H*, 0.19 eV above the given state, which may be short-lived.", "On PET-MAD 58 of 112 starts of Si3H8* on the clean face broke up, so it may split as it lands. Its state is only the lowest that stayed whole."]}, "run_times": ["a search for a fragment's layers with the learned potential PET-MAD (120 atoms): 4,148 s on 16 vCPUs (AMD EPYC).", "anneals by molecular dynamics, and relaxations with a learned potential, and not DFT (112 atoms): 157 s on one shared H100.", "relaxations with a learned potential, and not DFT, 2 runs (112 to 123 atoms): 2 to 10 s each on one shared H100.", "rev-vdW-DF2 relaxation of a slab in our DFT code, 9 runs (112 to 123 atoms): 84 to 369 s each on 16 vCPUs (AMD EPYC).", "rev-vdW-DF2 single point on a slab in our DFT code, with a search for lower electronic states, 4 runs (112 to 123 atoms): 28 to 774 s each on 16 vCPUs (AMD EPYC, Intel Xeon).", "a search for a fragment's poses with the learned potential PET-MAD (123 atoms): 982 s on 16 vCPUs (AMD EPYC).", "r²SCAN+rVV10 single point on a slab in our DFT code, with a search for lower electronic states, 2 runs (112 to 123 atoms): 173 to 271 s each on 16 vCPUs (AMD EPYC, Intel Xeon).", "optB88-vdW single point on a slab in our DFT code, with a search for lower electronic states, 2 runs (112 to 123 atoms): 52 to 72 s each on 16 vCPUs (AMD EPYC, Intel Xeon).", "RPBE single point on a slab in our DFT code, with a search for lower electronic states, 2 runs (112 to 123 atoms): 97 to 134 s each on 16 vCPUs (AMD EPYC, Intel Xeon).", "rev-vdW-DF2 force constants of an adsorbate by finite differences in our DFT code, 2 runs (123 atoms): 1,188 to 1,408 s each on 16 vCPUs (AMD EPYC, Intel Xeon)."]}